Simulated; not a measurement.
{"formula": "Cs2PtBr6", "space_group": "Fm-3m", "property": "Seebeck coefficient against doping and temperature", "of": {"carriers": "holes"}, "method": {"name": "Boltzmann equation at a constant relaxation time, on r²SCAN's bands with spin–orbit coupling and without rVV10", "program": "Our DFT code and BoltzTraP2 26.3.1", "known_error": "In our only tests with gaps over 1 eV in r²SCAN, on three oxides and TiCoSb, whose gaps reach 2.2 eV, it fell short of all 14 measured coefficients, typically by a third."}, "notes": ["BoltzTraP2 interpolated the bands from 47 k-points that symmetry leaves distinct, and misses further points near the edges by about 3 meV.", "Each mass is that of one parabolic band with as many holes and the same conductivity or Seebeck coefficient.", "While one sign of carrier conducts, the coefficient depends on how the relaxation time changes with energy, and not on its length. The second set of values has scattering in proportion to the density of states, which in doped crystals missed measurements by more, nearly always falling short, and sometimes had the wrong sign.", "Doping only moves the Fermi level in the static crystal's bands, which is crude at 10²¹ per cm³. Phonon drag and polarons are left out, and whether the crystal can be so doped or so heated isn't calculated.", "The remaining notes are on the crystal's structure and ground state.", "In our tests on compounds of Rh, Ir, Pd, Pt or Au with oxygen or a halogen, the gap in r²SCAN+rVV10 was typically 30 to 50% narrower than HSE06's, which may itself be too wide."], "caution": "Some of these results are doubtful; see the notes after them.", "values": {"net_doping_per_cm3": [1e+18, 1e+19, 1e+20, 1e+21], "seebeck_coefficient_microvolt_per_K": {"300 K": [693, 496, 307, 157], "600 K": [807, 609, 412, 221], "900 K": [793, 646, 449, 252]}, "seebeck_coefficient_with_scattering_by_density_of_states_microvolt_per_K": {"300 K": [573, 375, 185, 41], "600 K": [715, 517, 321, 149], "900 K": [458, 587, 394, 208]}, "conductivity_over_relaxation_time_1e18_per_ohm_m_s": {"300 K": [0.012, 0.12, 1.1, 8.9], "600 K": [0.0075, 0.075, 0.74, 6.8], "900 K": [0.0061, 0.059, 0.59, 5.6]}, "undoped_seebeck_coefficient_microvolt_per_K": {"900 K": -614}, "undoped_seebeck_coefficient_with_scattering_by_density_of_states_microvolt_per_K": {"900 K": -797}, "undoped_conductivity_over_relaxation_time_1e18_per_ohm_m_s": {"900 K": 0.0028}, "undoped_carriers_of_each_sign_per_cm3": {"900 K": 6.6e+16}, "fermi_level_below_the_valence_band_top_eV": {"300 K": [-0.14, -0.08, -0.01, 0.06], "600 K": [-0.36, -0.24, -0.12, 0.01], "900 K": [-0.59, -0.41, -0.24, -0.05]}, "conductivity_mass_in_electron_masses": {"300 K": [2.3, 2.3, 2.5, 3.2], "600 K": [3.8, 3.8, 3.8, 4.2], "900 K": [4.7, 4.7, 4.8, 5.0]}, "seebeck_mass_in_electron_masses": {"300 K": [4.7, 4.7, 5.0, 6.5], "600 K": [5.7, 5.7, 5.7, 5.7], "900 K": [5.1, 5.1, 5.1, 5.0]}, "highest_power_factor_over_relaxation_time_1e10_W_per_m_K2_s": {"300 K": 22, "600 K": 33, "900 K": 36}, "doping_at_that_power_factor_per_cm3": {"300 K": 1e+21, "600 K": 1e+21, "900 K": 1e+21}, "seebeck_coefficient_at_that_power_factor_microvolt_per_K": {"300 K": 157, "600 K": 221, "900 K": 252}, "gap_of_these_bands_eV": 1.43}, "structure": {"cell": {"a": 10.586}, "sites": [["Cs", "8c", 0.25, 0.25, 0.25], ["Pt", "4a", 0, 0, 0], ["Br", "24e", 0.2353, 0, 0]], "relaxed_in": "r²SCAN+rVV10", "starting_structure": "a calculated one from the Materials Project"}, "ground_state": {"method": "r²SCAN+rVV10", "program": "our DFT code", "energy_above_hull_meV_per_atom": 0, "magnetic_order": "none"}, "repeats": [{"of": "Boltzmann transport at a constant relaxation time", "report": ["It rests on VASP's bands in r²SCAN, with spin–orbit coupling. Only the bands were repeated. Any amount by which they were moved apart is set by the first code's gaps, and is unchecked. The interpolation, the sums and what is assumed of the scattering are the same for both codes.", "The bands then have a gap of 1.39 eV.", "At the same dopings, the Seebeck coefficients in μV/K are 670, 473, 285 and 143 at 300 K; 794, 596, 400 and 212 at 600 K; 774, 639, 442 and 246 at 900 K.", "Undoped, the coefficient is −588 at 900 K.", "The doped conductivities over the relaxation time, in 10¹⁸/(Ω m s), are 0.014, 0.14, 1.3 and 10 at 300 K; 0.0084, 0.084, 0.83 and 7.4 at 600 K; 0.0067, 0.064, 0.64 and 6.0 at 900 K."], "run_times": {"this_calculation": ["BoltzTraP2, band interpolation and Boltzmann transport (9 atoms, 14 bands, 47 irreducible k-points): 5 s on 4 vCPUs (Intel Xeon).", "BoltzTraP2, band interpolation and search for valleys (9 atoms, 14 bands, 47 irreducible k-points): 2 s on 4 vCPUs (Intel Xeon)."]}}], "notes_on_the_results": {"notes": ["The undoped crystal's own electrons and holes change the coefficient by 10 μV/K or more up to 10¹⁸ per cm³ at 900 K, and the second set's often at heavier doping and lower temperature too. Those values hang on the gap, and on giving electrons and holes the same relaxation time. r²SCAN usually makes a gap too narrow. HSE06 gives these bands a gap of 2.20 eV.", "The bands have a gap of 1.43 eV, against a gap of 1.48 eV without spin–orbit coupling.", "Within 0.3 eV of their top, the valence bands have maxima at Γ (one valley, shared by 2 bands), at X (3 valleys, 0.07 eV lower), at X (3 valleys, 0.09 eV lower), at a point near k = (0.28, 0, 0) (6 valleys, 0.19 eV lower) and further off at other points. Here k is in the reciprocal axes of the conventional cell. Valleys with a barrier of under 15 meV between them count as one.", "The undoped values hang on the gap, and the coefficient above all on the assumption that electrons and holes have the same relaxation time. At 900 K they hold only for a perfect crystal, since a real one's defects can outnumber so few carriers. At 300 and 600 K the gap is too wide for the sums to give them.", "The highest power factor is sought among the dopings of 10¹⁷ to 10²¹ per cm³ that give the coefficient the carriers' own sign, and leave the Fermi level within 0.5 eV of the gap. At 300, 600 and 900 K it is still rising at one of those limits."]}, "run_times": {"this_property": ["Our DFT code, r²SCAN single point, 2 runs (9 atoms): 6 s (3×3×3 k-mesh) and 8 s (5×5×5 k-mesh) on 4 vCPUs (AMD EPYC).", "Our DFT code, r²SCAN single point with band energies, 2 runs (9 atoms, 3×3×3 k-mesh): 7 s (bands at 5 k-points) and 8 s (bands at 21 k-points) on 4 vCPUs (AMD EPYC).", "Our DFT code, r²SCAN+SOC single point with band energies (9 atoms, 3×3×3 k-mesh, bands at 10 k-points): 14 s on 4 vCPUs (Intel Xeon).", "Our DFT code, r²SCAN+SOC single point with band energies, 2 runs (9 atoms, 3×3×3 k-mesh): 9 s (bands at 16 k-points) and 15 s (bands at 53 k-points) on 16 vCPUs (Intel Xeon).", "BoltzTraP2, band interpolation and Boltzmann transport (9 atoms, 14 bands, 47 irreducible k-points): 5 s on 4 vCPUs (Intel Xeon).", "BoltzTraP2, band interpolation and search for valleys (9 atoms, 14 bands, 47 irreducible k-points): 2 s on 4 vCPUs (Intel Xeon).", "Together these used 9.7 vCPU-minutes."]}}